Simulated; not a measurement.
{"formula": "Rh3Ir5", "space_group": "P4/mmm", "property": "relaxed structure and formation energy", "method": {"name": "r²SCAN", "program": "our DFT code", "known_error": "On alloys and other crystals with few anions or none in our tests, it missed measured formation enthalpies by 0.05 eV per atom and volumes by 1.5% on average. Its competing phases and elements may have used any of our builds. Put on one zero, their energies agreed within 0.13 meV per atom in nine of ten, but about one magnetic run in fifty ended in another state."}, "notes": ["A learned potential took the relaxation's first steps, and DFT finished it. No distortion of lower symmetry was looked for, except any that an order of spins or orbitals brings, so the crystal may be unstable against one.", "The values with spin–orbit coupling rest on a further run, with no atom moved. All the others leave it out. In our tests on six compounds, our DFT code and VASP differed by 0.01 eV per atom on average in the coupling's effect on the formation energy.", "The hull is built from a list of measured and predicted phases of these elements, in the same method. Most of those were relaxed by a learned potential and then loosely by DFT, which in a few left the potential's cell as it was.", "In our tests the cohesive energies of 22 transition metals missed by 0.4 eV per atom on average, and a compound carries its elements' errors in proportion.", "The states at the Fermi level are averaged over about 0.1 eV.", "A label such as Rh1 counts that element's sites, in the structure's order.", "The formation energy is relative to fcc Rh and fcc Ir.", "Our list of phases has no other structure of this formula, so none was compared."], "structure": {"cell": {"a": 2.704, "c": 15.34}, "sites": [["Rh", "1a", 0, 0, 0], ["Rh", "2h", 0.5, 0.5, 0.3758], ["Ir", "1b", 0, 0, 0.5], ["Ir", "2g", 0, 0, 0.249], ["Ir", "2h", 0.5, 0.5, 0.1262]], "relaxed_in": "r²SCAN", "before_relaxation": {"source": "a calculated one from the Alexandria database", "space_group": "P4/mmm", "cell": {"a": 2.729, "c": 15.461}, "sites": [["Rh", "1a", 0, 0, 0], ["Rh", "2h", 0.5, 0.5, 0.3756], ["Ir", "1b", 0, 0, 0.5], ["Ir", "2g", 0, 0, 0.2487], ["Ir", "2h", 0.5, 0.5, 0.1264]]}}, "values": {"formation_energy_eV_per_atom": -0.016, "energy_above_hull_meV_per_atom": 12, "cohesive_energy_eV_per_atom": 6.51, "band_gap_eV": 0.0, "states_at_fermi_level_per_eV_per_atom": 0.99, "unenhanced_sommerfeld_coefficient_mJ_per_K2_per_mol_of_atoms": 2.34, "density_g_per_cm3": 18.79, "volume_Å3_per_atom": 14.02, "magnetic_order": "none", "formation_energy_with_spin_orbit_eV_per_atom": -0.026, "band_gap_with_spin_orbit_eV": 0.0, "states_at_fermi_level_with_spin_orbit_per_eV_per_atom": 0.97, "dimensions_of_bonding": 3, "is_polar": false, "nearest_neighbours_Å": {"Ir–Ir": 2.68, "Rh–Ir": 2.7, "Rh–Rh": 2.7}, "neighbours": {"Rh1": "4 Rh at 2.70 Å and 8 Ir at 2.72 Å [cuboctahedron]", "Rh2": "8 Ir (4 at 2.70 and 4 at 2.73 Å) and 4 Rh at 2.70 Å [cuboctahedron]", "Ir1": "8 Rh at 2.70 Å and 4 Ir at 2.70 Å [cuboctahedron]", "Ir2": "8 Ir (4 at 2.68 and 4 at 2.70 Å) and 4 Rh at 2.73 Å [cuboctahedron]", "Ir3": "8 Ir (4 at 2.68 and 4 at 2.70 Å) and 4 Rh at 2.72 Å [cuboctahedron]"}, "lowest_mixture_of_other_formulas": [{"formula": "RhIr2", "space_group": "Immm", "share_of_atoms": 0.625, "formation_energy_eV_per_atom": -0.027, "structure_is_from": "Alexandria"}, {"formula": "Rh4Ir5", "space_group": "I4/mmm", "share_of_atoms": 0.375, "formation_energy_eV_per_atom": -0.028, "structure_is_from": "OQMD"}], "energy_above_that_mixture_meV_per_atom": 12}, "notes_on_the_results": {"notes": ["The relaxed crystal is itself among the listed phases, one from Alexandria.", "No lower state came from starting with parallel or opposed spins."]}, "run_times": {"relaxation_and_ground_state": ["The learned potential PET-MAD, first guess at the structure, which DFT may not use (8 atoms): 11 s on 4 vCPUs (AMD EPYC).", "Our DFT code, r²SCAN single point, 21 runs: from 7 s (8 atoms, 324 k-points, spin-polarised, light settings) to 63 s (16 atoms, 200 k-points, spin-polarised, light settings) on 4 vCPUs, summing to 6.2 min.", "Our DFT code, r²SCAN relaxation (8 atoms, 392 k-points, 5 steps): 3 s on one H100 GPU.", "Our DFT code, r²SCAN single point with band energies (8 atoms, 400 k-points, bands at 198 k-points): 13 s on 4 vCPUs (AMD EPYC 9R45).", "Our DFT code, r²SCAN single point with density of states (8 atoms, 162 k-points, 1,296-point k-mesh for the density of states): 4 s on 16 vCPUs (AMD EPYC).", "Our DFT code, r²SCAN+SOC single point with density of states (8 atoms, 162 k-points, 1,296-point k-mesh for the density of states): 15 s on 16 vCPUs (AMD EPYC).", "Together these used 32 vCPU-minutes and 3 s of an H100."]}}